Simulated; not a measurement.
{"formula": "Al2AmS4", "space_group": "Cccm", "property": "orbital make-up of the electronic states", "method": {"name": "r²SCAN, with Löwdin's projections of the states", "program": "our DFT code", "known_error": "In our tests on 61 crystals, our DFT code and VASP agreed within 0.05 eV on a centre and 1 point on a share nine times in ten, but another choice of orbitals often changes a share by 10 to 60% of itself, and typically moves a centre by 0.1 eV, or by 0.3 for an early metal's d and 0.7 for a metal's p."}, "notes": ["Our DFT code projects the states on free atoms' orbitals, made orthogonal by Löwdin's method, and our own script averages over energy, so counts and shares are approximate.", "A shell's centre is the mean energy of the middle 80% of its filled states, over all its element's atoms, and its marks are the means around their 10% and 90% points. Its count includes its share of the bonds, so a formally empty shell has one too.", "Energies are from the valence-band top, and states are counted down to −12 eV, or −17 for Al 3p, Am 6d and S 3p. A shell may have gaps between its marks, so its centre is a mean and needn't be a level. Weight in a distant band can pull a mark far out, and the centre too.", "In reality the 5f states of Am are much changed by spin–orbit coupling and by correlation, which are left out, so their figures are only a rough guide.", "The shares of the highest filled and the lowest empty state are means over any states that are degenerate with them. Those within 0.3 eV can differ, since a flatter band nearby can outweigh that state.", "The rest of the states lies in shells that aren't named, such as most elements' outer s, or in no orbital, as between the atoms. Most metals' empty p shells aren't projected on, so their neighbours' counts and shares take in part of that weight.", "The d shell of Am is wide enough to take in part of the neighbours' states, so its weight in the filled states can be too high.", "The remaining notes are on the crystal's structure and ground state.", "Nearly all the compounds of Am from which the hull is built are copies of like elements' compounds, so a missing competing phase is likelier than usual.", "A partly filled 5f shell has several states in r²SCAN, and a calculation can end in one that is up to 0.1 eV per atom above the lowest, with another gap and another ranking of the magnetic orders. In our tests against measurement, r²SCAN bound trivalent americium too weakly, by about 0.8 eV for each Am atom, and tetravalent by 0.4. So it can make americium divalent where it really isn't.", "The ground state's moments on americium are the spins alone, without the orbital moments that spin–orbit coupling brings. In trivalent americium, the usual kind, the orbital moment cancels the spin, so americium may really have no moment.", "r²SCAN puts the filled 5f levels of americium too high and the empty ones too low, so the real gap may be much wider than r²SCAN's.", "With spin–orbit coupling a gap in r²SCAN is usually too narrow, so it needn't be nearer the real one than the gap without.", "r²SCAN can choose the wrong magnetic order, or give one to a crystal that really has none."], "structure": {"cell": {"a": 5.946, "b": 10.348, "c": 10.392}, "sites": [["Al", "8l", 0.0011, 0.2609, 0], ["Am", "4a", 0, 0, 0.25], ["S", "8k", 0.25, 0.25, 0.1644], ["S", "8l", 0.2335, 0.914, 0]], "relaxed_in": "r²SCAN", "starting_structure": "a guess, made by putting other elements into another crystal's structure, with its cell estimated from like compounds, by learned potentials and a fit to DFT's volumes"}, "values": {"filled_shells": {"Al 3p": {"electrons_per_atom": 1.6, "centre_eV": null, "lower_mark_eV": null, "upper_mark_eV": -4.0}, "Am 6d": {"electrons_per_atom": 1.4, "centre_eV": null, "lower_mark_eV": null, "upper_mark_eV": -3.0}, "Am 5f": {"electrons_per_atom": 7.0, "centre_eV": -0.15, "lower_mark_eV": -0.3, "upper_mark_eV": -0.1}, "S 3p": {"electrons_per_atom": 4.7, "centre_eV": -4.5, "lower_mark_eV": -6.9, "upper_mark_eV": -3.2}}, "shares_within_0.3_eV_of_the_valence_band_top_percent": {"Am 5f": 97, "S 3p": 1, "Am 6d": 1, "the rest": 1}, "shares_within_0.3_eV_of_the_conduction_band_bottom_percent": {"Am 6d": 80, "Al 3p": 2, "Am 5f": 2, "S 3p": 2, "the rest": 15}, "shares_of_the_highest_filled_state_percent": {"Am 5f": 92, "S 3p": 5, "Am 6d": 2}, "shares_of_the_lowest_empty_state_percent": {"Am 6d": 86, "Am 5f": 1, "Al 3p": 1, "the rest": 12}, "other_spins_edge_below_the_valence_band_top_eV": 2.71, "other_spins_edge_above_the_conduction_band_bottom_eV": 0.55, "top_and_bottom_have_opposite_spins": false}, "ground_state": {"method": "r²SCAN", "program": "our DFT code", "energy_above_hull_meV_per_atom": 0, "magnetic_order": "ferromagnetic"}, "notes_on_the_results": {"notes": ["Part of Al 3p lies far down, among the s bands, which pull its lower mark down to −14.8 eV, and can pull its centre too, which comes out at −8.46 eV, so neither is given as a value.", "Part of Am 6d lies far down, among the s bands, which pull its lower mark down to −14.7 eV, and can pull its centre too, which comes out at −6.55 eV, so neither is given as a value."]}, "run_times": {"this_property": ["Our DFT code, r²SCAN single point with density of states (14 atoms, 75 k-points, 726-point k-mesh for the density of states, spin-polarised): 68 s on 16 vCPUs (Intel Xeon)."]}}